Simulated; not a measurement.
{"material": "amorphous SiO₂/largely crystalline HfO₂ with an oxide layer of 75% Nb and 25% Ge", "family": "dipole layers between amorphous silica and largely crystalline hafnia", "design": {"dopant": "Ge", "codopant": "Nb", "share": 75}, "added_cations_1e14_per_cm2": {"Ge": 1.81, "Nb": 5.44}, "method": "Learned potentials made this structure. NEP89 quenched the two films, and PET-MAD relaxed them, and then, with every mass set to 25 u, melted the middle of the stack at 5000 K, held it at 3200 K for 4.5 ps, cooled it to 1400 K in 9 ps and then to 100 K, and relaxed it. r²SCAN at 500 eV (PAW, Γ point, dipole correction) then relaxed it for up to 12 steps, towards 0.12 eV/Å. Atoms tagged 0 stayed where the potentials put them, and those tagged 2 moved as one body. The undoped stacks' and crystalline oxides' values were calculated beforehand in the DFT code, with the same PAW files. A threshold shift is the vacuum step of a blank, which is the same stack with a layer of HfO₂, less this stack's.", "check_against_measurements": "This method missed its check: for six elements, differences between mean shifts were 0.32 V off, where 0.25 was allowed and predicting no change gives 0.44. That supports a large change's direction, and not its size. The other quantities are unchecked. No measured shift was compared for Ge. No measured shift was compared for Nb.", "limits": "There is no silicon channel, gate metal or fixed charge, and the layer was put at the interface by hand. The potentials have no explicit long-range electrostatics. PET-MAD's energies favour large dipoles more than r²SCAN's do, so it probably exaggerates differences between layers. The slab's free faces can set its gap. The melt's height is fixed by an assumed volume for each oxide, which the added thickness mostly repeats.", "note": "This is one small glass. Its step scatters from glass to glass by 0.6 to 1.2 V, depending on the layer, so only the mean of many is a prediction. A state's shares are as the DFT code divides it among the atoms, and another division would give other shares.", "zero_of_the_shifts": "The blank only adds HfO₂ to HfO₂, which should shift nothing, yet its vacuum step lies 0.26 ± 0.05 V from that of the stack with no layer, for an unknown cause. So the zero of these shifts is unsure by about that much, and those from the blank were mostly more negative than the measured ones. This layer's mean shift is negative from the blank and positive from the stack with no layer, so the calculation doesn't show which way it moves a threshold.", "threshold_shift_of_all_cells_V": {"mean": -0.16, "standard_error": 0.061, "cells": 126, "mean_from_the_stack_with_no_layer": 0.1}, "r2SCAN": {"vacuum_step_hafnia_less_silica_eV": -1.35, "slab_gap_eV": 3.638, "highest_filled_state_shares": {"O": 0.95, "Si": 0.0, "Hf": 0.03, "Ge": 0.0, "Nb": 0.02}, "lowest_empty_state_shares": {"O": 0.32, "Si": 0.01, "Hf": 0.02, "Ge": 0.01, "Nb": 0.64}, "threshold_shift_V": 0.334, "largest_force_left_eV_per_angstrom": 0.118, "dopants": {"Ge": {"effective_coordination_number": 5.37, "oxygen_bond_angstrom": 1.866, "share_of_its_oxygens_on_Si": 0.33, "share_of_its_oxygens_on_Hf": 0.33}, "Nb": {"effective_coordination_number": 4.59, "oxygen_bond_angstrom": 1.925, "share_of_its_oxygens_on_Si": 0.23, "share_of_its_oxygens_on_Hf": 0.5}}, "Si_O_Si_bridges": 44, "oxygens_on_one_Si": 8, "O_O_bonds": 0}, "structure_from_the_learned_potentials": {"cell_angstrom": [10.5, 10.5, 30.0], "elements": "O Si O O O Si Si Si Si O O Si O O O O Si O O O O O O Si O Si O O O O O Si O O O O Si O O Si O O Si O Si Si O O O Si Si Si Si O Si Si O Si O O O Si Si O O O O O O O O O O Hf O O O Hf Hf Hf O O O Hf O O O O Hf Hf Hf Hf O Hf Hf O O O O O Hf Hf O O O Hf Hf Hf O O O O O O O Hf O O O O O O O Hf O O Hf Hf Hf O O Hf O O O O Hf O O O O O O Hf Ge O O O Nb O Nb Nb O O O O O Ge Nb O Nb Nb O O O O O O O O O", "tags": "100111011111110000011000110101110111101010111000010100011101000001110001222211122121211111112122112221212221222211121112211212122111221122112212111111111111111111111111111", "positions_angstrom": [[4.426, 9.347, 12.071], [4.524, 10.298, 6.06], [1.972, 4.996, 6.606], [3.236, 10.468, 10.044], [1.47, 4.735, 10.55], [3.678, 2.823, 12.676], [3.104, 3.962, 7.177], [0.302, 6.69, 14.134], [5.858, 9.127, 11.348], [0.856, 8.428, 10.645], [8.174, 5.902, 12.985], [0.577, 9.069, 12.123], [1.812, 10.108, 12.307], [3.87, 1.28, 12.279], [4.598, 0.019, 7.698], [3.506, 0.895, 5.397], [0.924, 6.164, 7.072], [7.426, 4.479, 6.454], [9.435, 8.549, 8.77], [2.821, 4.054, 15.721], [6.919, 10.299, 11.7], [1.912, 10.171, 7.002], [0.801, 6.593, 8.641], [9.848, 1.529, 6.405], [0.572, 8.088, 13.427], [6.999, 6.254, 11.984], [3.828, 8.836, 5.836], [8.839, 1.513, 12.219], [4.62, 3.964, 6.51], [9.775, 3.835, 11.522], [3.634, 6.147, 10.979], [10.441, 7.54, 9.633], [3.237, 8.404, 8.355], [4.794, 3.057, 13.895], [6.582, 7.814, 11.887], [2.18, 2.797, 13.422], [3.285, 10.432, 11.679], [7.57, 10.186, 7.654], [7.358, 3.297, 10.888], [2.565, 8.672, 6.881], [9.55, 9.589, 12.118], [9.697, 3.078, 6.811], [8.471, 3.056, 12.059], [3.276, 4.992, 13.283], [4.186, 6.11, 12.541], [2.15, 1.126, 6.28], [9.974, 0.565, 7.718], [9.91, 5.659, 6.688], [6.497, 2.114, 7.041], [3.076, 4.74, 10.275], [7.138, 0.727, 6.47], [8.482, 0.136, 11.516], [8.919, 4.444, 7.16], [8.658, 4.427, 8.778], [4.135, 9.626, 8.983], [7.315, 4.429, 9.704], [5.477, 9.101, 9.755], [0.14, 5.155, 11.342], [6.092, 4.233, 8.656], [0.169, 0.495, 15.426], [2.488, 2.455, 7.176], [8.942, 10.105, 8.536], [6.124, 3.7, 7.112], [1.508, 7.546, 6.398], [8.492, 1.073, 5.625], [7.192, 5.852, 10.419], [8.748, 0.312, 9.943], [9.858, 6.411, 10.676], [3.309, 4.565, 8.642], [6.03, 0.002, 5.524], [0.724, 1.404, 5.548], [3.722, 3.534, 11.179], [3.504, 2.742, 22.785], [5.254, 3.859, 23.066], [0.008, 5.269, 22.584], [5.248, 5.23, 24.535], [1.337, 7.365, 17.212], [6.887, 0.091, 20.479], [7.168, 5.28, 20.452], [7.007, 1.276, 24.176], [7.005, 0.019, 22.594], [7.05, 4.088, 18.831], [1.753, 10.48, 24.548], [5.369, 2.813, 19.148], [7.002, 7.993, 22.776], [0.97, 2.268, 17.219], [1.792, 9.338, 20.886], [5.66, 5.469, 12.488], [6.984, 9.795, 16.867], [3.427, 0.27, 20.436], [10.366, 5.236, 20.429], [1.776, 2.9, 19.023], [3.493, 5.27, 22.584], [8.63, 2.731, 18.19], [8.758, 3.858, 23.069], [8.751, 5.232, 24.536], [8.789, 6.368, 20.022], [5.312, 4.038, 20.888], [8.76, 10.48, 24.546], [5.255, 10.48, 24.549], [5.252, 9.11, 23.076], [3.436, 5.43, 20.37], [3.502, 0.018, 22.592], [6.901, 9.326, 18.911], [0.007, 2.743, 22.787], [3.498, 6.521, 24.17], [1.755, 3.86, 23.072], [0.046, 10.481, 20.469], [0.006, 0.02, 22.588], [0.001, 7.994, 22.78], [5.258, 2.423, 24.595], [1.747, 7.673, 24.599], [8.706, 4.052, 21.075], [3.486, 6.731, 18.59], [3.416, 1.45, 18.567], [3.506, 1.273, 24.176], [6.331, 9.08, 15.037], [5.848, 7.886, 17.168], [4.283, 6.037, 16.049], [1.757, 2.422, 24.603], [5.253, 7.67, 24.598], [3.596, 9.018, 15.98], [5.113, 1.352, 20.58], [7.0, 6.523, 24.165], [0.353, 3.635, 14.822], [6.997, 5.269, 22.58], [5.242, 8.086, 19.083], [8.753, 9.111, 23.072], [0.007, 1.271, 24.176], [6.527, 5.132, 15.198], [1.668, 1.381, 20.457], [1.794, 8.224, 18.976], [7.009, 2.744, 22.782], [8.748, 7.672, 24.596], [5.244, 9.307, 20.916], [1.791, 4.109, 20.865], [1.751, 9.111, 23.073], [3.5, 7.993, 22.785], [3.603, 9.304, 18.962], [8.389, 0.947, 16.978], [1.751, 5.231, 24.546], [8.756, 2.423, 24.602], [7.199, 1.67, 19.267], [0.001, 6.524, 24.169], [3.431, 0.167, 17.094], [5.291, 3.19, 16.939], [5.233, 0.223, 17.155], [1.714, 10.086, 17.554], [8.332, 4.784, 14.851], [1.542, 6.588, 20.241], [4.856, 4.125, 15.481], [2.446, 5.932, 16.937], [9.875, 1.07, 18.919], [8.097, 3.399, 13.598], [8.994, 9.037, 16.764], [1.575, 4.787, 17.986], [1.606, 6.148, 14.992], [1.813, 4.461, 14.167], [4.899, 7.943, 15.361], [2.986, 1.205, 15.689], [10.119, 10.352, 17.273], [1.278, 1.97, 15.443], [10.227, 3.645, 19.135], [3.611, 3.93, 19.06], [0.595, 5.555, 12.903], [8.588, 3.816, 16.439], [9.545, 6.319, 15.047], [10.47, 9.108, 18.979], [8.708, 9.81, 21.001], [5.428, 6.509, 20.271], [4.245, 7.334, 13.611]]}, "structure_after_r2SCAN": {"cell_angstrom": [10.5, 10.5, 30.0], "elements": "O Si O O O Si Si Si Si O O Si O O O O Si O O O O O O Si O Si O O O O O Si O O O O Si O O Si O O Si O Si Si O O O Si Si Si Si O Si Si O Si O O O Si Si O O O O O O O O O O Hf O O O Hf Hf Hf O O O Hf O O O O Hf Hf Hf Hf O Hf Hf O O O O O Hf Hf O O O Hf Hf Hf O O O O O O O Hf O O O O O O O Hf O O Hf Hf Hf O O Hf O O O O Hf O O O O O O Hf Ge O O O Nb O Nb Nb O O O O O Ge Nb O Nb Nb O O O O O O O O O", "tags": "100111011111110000011000110101110111101010111000010100011101000001110001222211122121211111112122112221212221222211121112211212122111221122112212111111111111111111111111111", "positions_angstrom": [[4.393, 9.467, 12.057], [4.524, 10.298, 6.06], [1.972, 4.996, 6.606], [3.204, 10.49, 9.998], [1.343, 4.689, 10.468], [3.521, 2.893, 12.618], [3.104, 3.962, 7.177], [0.127, 6.789, 14.019], [5.824, 9.222, 11.354], [0.827, 8.408, 10.646], [8.03, 5.905, 12.848], [0.518, 9.133, 12.072], [1.742, 10.176, 12.237], [3.734, 1.362, 12.227], [4.598, 0.019, 7.698], [3.506, 0.895, 5.397], [0.924, 6.164, 7.072], [7.426, 4.479, 6.454], [9.435, 8.549, 8.77], [2.568, 4.165, 15.636], [6.874, 10.4, 11.689], [1.912, 10.171, 7.002], [0.801, 6.593, 8.641], [9.848, 1.529, 6.405], [0.481, 8.203, 13.399], [6.86, 6.329, 11.873], [3.828, 8.836, 5.836], [8.789, 1.586, 12.204], [4.62, 3.964, 6.51], [9.668, 3.884, 11.547], [3.41, 6.214, 10.906], [10.424, 7.541, 9.613], [3.237, 8.404, 8.355], [4.622, 3.133, 13.832], [6.55, 7.907, 11.879], [1.988, 2.919, 13.278], [3.22, 10.495, 11.628], [7.57, 10.186, 7.654], [7.274, 3.366, 10.876], [2.565, 8.672, 6.881], [9.498, 9.654, 12.054], [9.697, 3.078, 6.811], [8.356, 3.115, 12.066], [3.174, 5.068, 13.27], [4.003, 6.19, 12.44], [2.15, 1.126, 6.28], [9.974, 0.565, 7.718], [9.91, 5.659, 6.688], [6.497, 2.114, 7.041], [2.952, 4.771, 10.226], [7.138, 0.727, 6.47], [8.435, 0.216, 11.487], [8.919, 4.444, 7.16], [8.658, 4.427, 8.778], [4.135, 9.626, 8.983], [7.3, 4.478, 9.682], [5.465, 9.124, 9.764], [0.035, 5.175, 11.265], [6.092, 4.233, 8.656], [-0.225, 0.608, 15.189], [2.488, 2.455, 7.176], [8.942, 10.105, 8.536], [6.124, 3.7, 7.112], [1.508, 7.546, 6.398], [8.492, 1.073, 5.625], [7.11, 5.935, 10.32], [8.71, 0.354, 9.915], [9.755, 6.422, 10.592], [3.309, 4.565, 8.642], [6.03, 0.002, 5.524], [0.724, 1.404, 5.548], [3.632, 3.61, 11.142], [3.081, 2.962, 22.537], [4.832, 4.078, 22.818], [-0.415, 5.489, 22.336], [4.825, 5.449, 24.287], [1.0, 7.499, 16.986], [6.463, 0.285, 20.246], [6.791, 5.502, 20.208], [6.584, 1.496, 23.928], [6.582, 0.239, 22.346], [6.67, 4.277, 18.62], [1.33, 10.699, 24.3], [4.988, 3.026, 18.946], [6.579, 8.213, 22.529], [0.574, 2.392, 16.988], [1.39, 9.529, 20.635], [5.49, 5.593, 12.343], [6.588, 10.018, 16.631], [2.999, 0.469, 20.187], [9.977, 5.415, 20.174], [1.392, 3.075, 18.771], [3.07, 5.489, 22.337], [8.248, 2.886, 18.011], [8.335, 4.077, 22.821], [8.328, 5.452, 24.288], [8.415, 6.557, 19.767], [4.896, 4.254, 20.654], [8.337, 10.7, 24.298], [4.832, 10.7, 24.301], [4.829, 9.33, 22.828], [3.037, 5.614, 20.143], [3.078, 0.238, 22.344], [6.492, 9.544, 18.681], [-0.416, 2.962, 22.539], [3.075, 6.74, 23.922], [1.332, 4.08, 22.825], [-0.375, 10.645, 20.219], [-0.417, 0.24, 22.34], [-0.422, 8.214, 22.532], [4.835, 2.642, 24.348], [1.324, 7.893, 24.352], [8.298, 4.247, 20.829], [3.109, 6.93, 18.415], [2.99, 1.629, 18.319], [3.083, 1.493, 23.928], [5.954, 9.279, 14.819], [5.515, 8.06, 16.959], [3.991, 6.181, 15.916], [1.334, 2.642, 24.355], [4.83, 7.89, 24.35], [3.218, 9.129, 15.803], [4.685, 1.543, 20.336], [6.577, 6.743, 23.917], [0.101, 3.764, 14.6], [6.574, 5.488, 22.332], [4.852, 8.294, 18.859], [8.33, 9.33, 22.824], [-0.416, 1.491, 23.928], [6.291, 5.325, 15.059], [1.24, 1.563, 20.205], [1.384, 8.409, 18.722], [6.586, 2.963, 22.534], [8.325, 7.892, 24.349], [4.815, 9.503, 20.672], [1.408, 4.298, 20.623], [1.328, 9.33, 22.825], [3.077, 8.213, 22.538], [3.206, 9.506, 18.692], [7.973, 1.129, 16.745], [1.328, 5.45, 24.299], [8.333, 2.643, 24.355], [6.798, 1.861, 19.069], [-0.422, 6.744, 23.922], [3.029, 0.301, 16.898], [5.011, 3.344, 16.777], [4.825, 0.381, 16.938], [1.296, 10.228, 17.334], [8.094, 4.928, 14.723], [1.132, 6.777, 20.009], [4.612, 4.307, 15.332], [2.141, 6.06, 16.802], [9.46, 1.212, 18.671], [7.861, 3.45, 13.569], [8.581, 9.194, 16.538], [1.127, 4.976, 17.812], [1.404, 6.23, 14.877], [1.632, 4.557, 14.062], [4.566, 8.103, 15.194], [2.616, 1.312, 15.47], [9.71, 10.496, 17.033], [0.913, 2.063, 15.223], [9.846, 3.76, 18.947], [3.23, 4.144, 18.793], [0.506, 5.682, 12.778], [8.338, 3.991, 16.313], [9.338, 6.448, 14.891], [10.049, 9.258, 18.744], [8.285, 9.998, 20.76], [5.063, 6.717, 20.03], [3.99, 7.45, 13.443]]}, "run_times": ["melt and quench of 2 cells with the learned potential PET-MAD, 64 runs (171 atoms): 3,231 to 6,951 s each on 4 vCPUs (AMD EPYC).", "r²SCAN relaxation, 127 runs (171 atoms): 97 to 907 s each on 16 vCPUs (AMD EPYC, Intel Xeon).", "HSE06 single point, 4 runs (171 atoms): 388 to 1,281 s each on 16 vCPUs (AMD EPYC, Intel Xeon)."]}